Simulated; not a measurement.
{"formula": "C12H12CoN8", "space_group": "P2_1/c", "property": "Bader charges", "method": {"name": "r²SCAN+rVV10, with Bader's analysis of the density", "program": "our DFT code", "known_error": "In our tests on over 100 crystals, our DFT code's and VASP's mean charges of an element differed by 0.01 e in the median, and by about 0.3 e at most, in perchlorates, where our DFT code's match a calculation with all the electrons."}, "notes": ["Sites are numbered by element in the order of the structure's list, and are given only where an element's atoms differ by 0.05 e or more.", "A Bader charge is not an oxidation state: in a salt it's usually smaller, and in an alloy it also counts how the atoms share the space.", "Our own script averages the atoms' charges, and gives any maximum of the density on a bond between two like atoms of a non-metal or metalloid to those atoms.", "The remaining notes are on the crystal's structure and ground state.", "r²SCAN makes azides too stable beside N₂. So an azide can seem stable though the real one would release energy by giving off N₂.", "Without a U, the gap in r²SCAN+rVV10 of a compound with moments on an open d shell can be several times too narrow.", "r²SCAN+rVV10 can choose the wrong magnetic order, or give one to a crystal that really has none."], "caution": "The crystal's structure or ground state is in some doubt; see the notes after the results.", "structure": {"cell": {"a": 11.392, "b": 5.379, "c": 10.294, "beta": 108.43}, "sites": [["Co", "2a", 0, 0, 0], ["C", "4e", 0.2596, 0.171, 0.1946], ["C", "4e", 0.291, 0.1755, 0.8093], ["C", "4e", 0.325, 0.5505, 0.7007], ["C", "4e", 0.385, 0.2583, 0.4272], ["C", "4e", 0.4191, 0.6146, 0.8188], ["C", "4e", 0.4509, 0.0357, 0.4365], ["N", "4e", 0.0507, 0.7234, 0.675], ["N", "4e", 0.073, 0.7327, 0.7938], ["N", "4e", 0.0994, 0.7452, 0.4136], ["N", "4e", 0.1622, 0.2366, 0.0747], ["H", "4e", 0.1318, 0.0864, 0.5802], ["H", "4e", 0.1912, 0.2307, -0.0093], ["H", "4e", 0.2441, -0.0008, 0.8052], ["H", "4e", 0.301, 0.6738, 0.6127], ["H", "4e", 0.4074, 0.114, 0.0128], ["H", "4e", 0.4678, 0.7869, 0.8175]], "relaxed_in": "r²SCAN+rVV10", "starting_structure": "a measured one from the Crystallography Open Database"}, "values": {"mean_charges_e": {"Co": 1.35, "C": 0.03, "N": -0.49, "H": 0.19}, "charges_of_unlike_sites_e": {"C1": 0.35, "C2": -0.04, "C3": -0.03, "C4": -0.06, "C5": -0.04, "C6": -0.01, "N1": -0.27, "N2": -0.21, "N3": -0.28, "N4": -1.19, "H1": 0.44, "H2": 0.42, "H3": 0.07, "H4": 0.08, "H5": 0.05, "H6": 0.06}, "mean_basin_volumes_Å3": {"Co": 9.3, "C": 10.5, "N": 13.0, "H": 4.9}}, "ground_state": {"method": "r²SCAN+rVV10", "program": "our DFT code", "energy_above_hull_meV_per_atom": 241, "magnetic_order": "antiferromagnetic"}, "notes_on_the_results": {"notes": ["The remaining notes are on the crystal's structure and ground state.", "Its volume ends 6% smaller than in the measured structure from which it began.", "Against the structure on which the magnetic orders were first compared, the lowest one's relaxation strains the crystal by up to 1.3% and shifts atoms by up to 0.09 Å."]}, "run_times": {"this_property": ["Our DFT code, r²SCAN+rVV10 single point with Bader charges (132 atoms, 40 k-points, spin-polarised): 6.0 min on 16 vCPUs (AMD EPYC)."]}}